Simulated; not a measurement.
{"formula": "TaVS4", "space_group": "P2/m", "property": "orbital make-up of the electronic states", "method": {"name": "r²SCAN+rVV10, with Löwdin's projections of the states", "program": "our DFT code", "known_error": "In our tests on 61 crystals, our DFT code and VASP agreed within 0.05 eV on a centre and 1 point on a share nine times in ten, but another choice of orbitals often changes a share by 10 to 60% of itself, and typically moves a centre by 0.1 eV, or by 0.3 for an early metal's d and 0.7 for a metal's p."}, "notes": ["Our DFT code projects the states on free atoms' orbitals, made orthogonal by Löwdin's method, and our own script averages over energy, so counts and shares are approximate.", "A shell's centre is the mean energy of the middle 80% of its filled states, over all its element's atoms, and its marks are the means around their 10% and 90% points. Its count includes its share of the bonds, so a formally empty shell has one too.", "Energies are from the Fermi level, and states are counted down to −17 eV. A shell may have gaps between its marks, so its centre is a mean and needn't be a level. Weight in a distant band can pull a mark far out, and the centre too.", "Densities of states are of both spins, and are converged to about 5%, except beside narrow peaks and in dips. Those at the Fermi level are averaged over about 0.1 eV, so beside a steep edge they take in its tail.", "The rest of the states lies in shells that aren't named, such as most elements' outer s, or in no orbital, as between the atoms. Most metals' empty p shells aren't projected on, so their neighbours' counts and shares take in part of that weight.", "These states are calculated without spin–orbit coupling, which would split Ta 5d.", "The remaining notes are on the crystal's structure and ground state.", "Without a U, r²SCAN+rVV10 can turn an insulating sulfide or selenide with moments into a metal, as r²SCAN did GaV₄S₈ in our tests, though most such metals had no gap in HSE06 either.", "r²SCAN+rVV10 can give a metal moments that are too large, or that the real one lacks, and can choose the wrong order."], "values": {"filled_shells": {"Ta 5d": {"electrons_per_atom": 3.6, "centre_eV": null, "lower_mark_eV": null, "upper_mark_eV": -1.5}, "V 3d": {"electrons_per_atom": 3.7, "centre_eV": -2.38, "lower_mark_eV": -6.1, "upper_mark_eV": -0.3}, "S 3p": {"electrons_per_atom": 4.5, "centre_eV": -3.4, "lower_mark_eV": -5.4, "upper_mark_eV": -1.5}}, "states_at_the_fermi_level_per_eV_per_atom": 0.3, "mean_states_per_eV_per_atom_in_ranges_from_the_fermi_level": {"−1.5 to 0 eV": 0.36, "−0.3 to 0 eV": 0.38, "0 to 0.3 eV": 0.3, "0 to 1.5 eV": 0.45}, "shares_at_the_fermi_level_percent": {"V 3d": 49, "S 3p": 30, "Ta 5d": 17, "the rest": 3}, "states_at_the_fermi_level_per_eV_per_atom_of_its_element": {"Ta 5d": 0.31, "V 3d": 0.88, "S 3p": 0.14}}, "structure": {"cell": {"a": 5.834, "b": 3.364, "c": 6.311, "beta": 108.61}, "sites": [["Ta", "1a", 0, 0, 0], ["V", "1e", 0.5, 0.5, 0], ["S", "2m", 0.2563, 0, 0.7606], ["S", "2n", 0.2532, 0.5, 0.2467]], "relaxed_in": "r²SCAN+rVV10", "starting_structure": "a calculated one from the Alexandria database"}, "ground_state": {"method": "r²SCAN+rVV10", "program": "our DFT code", "energy_above_hull_meV_per_atom": 13, "magnetic_order": "antiferromagnetic"}, "notes_on_the_results": {"notes": ["Part of Ta 5d lies far down, among the s bands, which pull its lower mark down to −11.1 eV, and can pull its centre too, which comes out at −4.49 eV, so neither is given as a value.", "Within 1.5 eV of the Fermi level the density of states, per eV and atom and averaged over about 0.1 eV, is highest (0.72) at +1.35 eV. Within 1.5 eV of the Fermi level it is lowest (0.20) at −0.90 eV.", "The remaining notes are on the crystal's structure and ground state.", "Another structure of this formula, one from our own calculations in space group Pmn2_1, lies 8 meV per atom below the crystal."]}, "run_times": {"this_property": ["Our DFT code, r²SCAN+rVV10 single point with density of states (12 atoms, 264 k-points, 1,320-point k-mesh for the density of states, spin-polarised): 63 s on 16 vCPUs (AMD EPYC)."]}}